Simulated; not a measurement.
{"material": "P4/nmm CuMnAs(001) on Pm-3n Nb₃Au(100)", "family": "joints between two conductors", "design": {"substrate": "Nb3Au", "film": "CuMnAs", "fit": 1}, "method": "One abrupt interface between two stoichiometric slabs in vacuum, at 0 K, with the film strained to the substrate. Indices are on the axes of each space group's standard setting. Each crystal was relaxed beforehand in r²SCAN+rVV10 in VASP. The learned potential PET-MAD ranked its faces and endings, and with D3 chose the arrangement, and but for magnetic metals and some other magnets set the film's thinning and inner displacements and each slab's far face, which DFT holds as they are. r²SCAN+rVV10 in our DFT code (PAW, 480 eV, dipole correction) relaxed up to 6 Å on each side of the interface, and the same atoms of each slab alone, for up to three pairs of endings. The values are those of the pair with the highest work of separation less the cost of its two cuts, which is the potential's less what the bare slabs gain in DFT.", "check_against_measurements": {"summary": "The works were compared with published values for 30 pairs. The 6 pairs of solid elements, whose values rest on estimated surface energies, were 0.27 J/m² off (root mean square), but the 24 of a metal on a carbide, nitride or boride, mostly measured as liquid drops and then raised by 28% (the median by which the solid metals' calculated surface energies exceed their liquids' measured surface tensions), were 1.3 J/m² too high on average, and their differences hardly beat predicting none (1.15 against 1.26 J/m²). The work functions of 41 faces, nearly all of elements, were 0.31 eV off, and 0.11 eV too low on average. Works between other compounds, and the distance, are unchecked. About a fifth of the library was added after this comparison: most of its magnets, ordered alloys and semimetals, every crystal of over 24 atoms, and those with Pr, Nd or a noble gas.", "properties": {"work of separation": {"bar": "missed, with an error in a change of 1.18 J/m², against a bar of 0.45 and 1.44 for predicting no change", "least_change_taken_as_resolved": "1.45 J/m²"}, "contact potential": {"bar": "missed, with an error in a change of 0.41 eV, against a bar of 0.30 and 0.82 for predicting no change", "least_change_taken_as_resolved": "0.45 eV"}}}, "warnings": ["r²SCAN often makes a magnetic metal's moments too large, as it may CuMnAs's.", "Nothing tests how far the two crystals would react in time, or whether this interface could be grown. Other faces, endings or oxygen contents can give very different values."], "substrate": {"formula": "Nb3Au", "space_group": "Pm-3n", "lattice_lengths_A": [5.203, 5.203, 5.203], "face": "(100)", "cells_in_the_ending": 1, "outer_planes_before_relaxing": "Nb₂Au, Nb at 1.3 Å, Nb₂Au at 2.6 Å", "on_the_relaxed_bare_face": "each element's outermost atom lies at a depth of 0.0 Å for Au and 0.1 Å for Nb", "bare_work_function_eV": 4.55}, "film": {"formula": "CuMnAs", "space_group": "P4/nmm", "lattice_lengths_A": [3.777, 3.777, 6.269], "face": "(001)", "cells_in_the_ending": 1, "outer_planes_before_relaxing": "Cu₂, As at 1.7 Å, Mn at 2.1 Å", "on_the_relaxed_bare_face": "each element's outermost atom lies at a depth of 0.0 Å for Cu, 1.6 Å for As and 2.1 Å for Mn", "space_group_note": "The group is that without the spins. The cell was relaxed in a magnetic order of lower symmetry.", "note": "The lattice lengths are the unstrained crystal's, and the bare levels the strained film's.", "bare_work_function_eV": 4.94}, "fit": "2 cells of CuMnAs(001) on 1 of Nb₃Au(100), with [1-10] along [010], in 27.1 Å² and 44 atoms; the film is strained by −2.6% and −2.6% in the plane and +2.8% along its normal", "values": {"work_of_separation_J_per_m2": 4.05, "shortest_distance_across_A": 2.53, "contact_potential_eV": 0.39}, "standard_errors": {}, "definitions": {"work_of_separation_J_per_m2": "The energy to part the interface into two relaxed slabs, with the film still strained.", "shortest_distance_across_A": "The shortest distance between an atom of the substrate and one of the film.", "contact_potential_eV": "The film's work function less the substrate's, on the bare faces that join."}, "search": ["the learned potential PET-MAD, with D3's dispersion, relaxed 32 placings of 4 pairs of endings, and has a work of separation of 4.21 J/m² for this one", "Nb₃Au ends, before relaxing and in one cell of its face, in Nb₂Au, Nb at 1.3 Å, Nb₂Au at 2.6 Å", "CuMnAs ends, before relaxing and in one cell of its face, in Cu₂, As at 1.7 Å, Mn at 2.1 Å", "the potential has no spin, and was given Ti in place of Mn", "in the search, magnetic CuMnAs kept its bulk's structure throughout"], "other_endings": ["in the same DFT with Nb₃Au ending in Nb, Nb₂Au at 1.3 Å, Nb at 2.6 Å, which ranks 0.68 J/m² behind: contact potential +1.07 eV and work of separation 3.38 J/m², with a bare work function of 3.87 eV for Nb₃Au and Cu–Nb nearest across (its joined cell's furthest atom, of Cu, moved 0.48 Å)", "in the same DFT with CuMnAs ending in As, Mn at 0.5 Å, Mn at 2.5 Å, As at 3.0 Å, which ranks 1.04 J/m² behind: contact potential +0.72 eV and work of separation 3.06 J/m², with a bare work function of 5.27 eV for CuMnAs and As–Au nearest across (its joined cell's furthest atom, of Au, moved 0.23 Å)"], "bonding": "shortest distance across 2.53 Å (Cu–Au, the film's atom first); contacts within 1.17 times their covalent radii and 0.7 Å of both atoms' shortest: Cu–Au 7.4 per nm² at 2.53 Å, Cu–Nb 36.9 per nm² at 2.71–3.18 Å", "magnetism": ["bulk CuMnAs is antiferromagnetic, with 4.0 µB on Mn, which came lowest from 8 collinear starts in VASP's r²SCAN before it was relaxed, by 18 meV for each magnetic atom; longer and non-collinear orders weren't tried, and the real crystal's may differ", "in our DFT code's spheres, which differ from VASP's, its magnetic atoms nearest the interface have 3.8 to 3.9 µB on Mn, against 3.8 µB on Mn at the bare face; inside the slab they have 3.8 to 3.9 µB on Mn", "CuMnAs's cells are counted as magnetic ones, and its slab's moments needn't cancel", "with spins started as in the bulk, the joined cell has 1.2 µB, and its parts 0.7"], "moments_of_the_structures_atoms_bohr_magnetons": [0.27, 0.13, 0.14, 0.04, -0.05, -0.04, -0.03, 0.0, 0.04, 0.02, 0.02, 0.0, 0.01, 0.01, 0.01, 0.01, 0.0, 0.11, -0.04, 0.0, -0.09, 3.99, -3.89, 0.04, 0.01, 0.01, -0.0, 3.84, -3.88, 0.02, -0.0, -0.0, -0.1, 4.0, -3.89, 0.04, 0.01, 0.01, -0.0, 3.86, -3.85, 0.0, 0.0, 0.0], "structure": {"cell_A": [[5.203, 0.0, 0.0], [0.0, 5.203, 0.0], [0.0, 0.0, 38.4]], "symbols": "Nb Nb Nb Au Nb Nb Nb Au Nb Nb Nb Au Nb Nb Nb Au Nb Nb Nb Au As Mn Mn As Cu Cu As Mn Mn As Cu Cu As Mn Mn As Cu Cu As Mn Mn As Cu Cu", "substrate_atoms": 20, "positions_from_the_learned_potential_A": [[5.19, 2.58, 6.85], [2.6, 1.33, 8.07], [2.61, 3.86, 8.07], [0.01, 5.18, 7.89], [0.0, 2.59, 9.27], [1.3, 5.2, 10.56], [3.9, 5.2, 10.55], [2.6, 2.59, 10.62], [0.0, 2.6, 11.89], [2.6, 1.3, 13.19], [2.6, 3.9, 13.19], [0.0, 0.0, 13.19], [5.18, 2.59, 14.56], [1.29, 5.19, 15.75], [3.89, 5.2, 15.72], [2.58, 2.6, 15.77], [5.18, 2.48, 17.25], [2.58, 1.31, 18.29], [2.57, 3.9, 18.28], [5.17, 5.07, 18.23], [2.57, 1.36, 31.55], [2.57, 3.97, 31.06], [2.57, 1.36, 28.99], [2.57, 3.97, 28.51], [3.87, 0.06, 26.8], [1.27, 0.06, 26.8], [2.57, 1.36, 25.1], [2.57, 3.97, 24.61], [2.57, 1.36, 22.55], [2.57, 3.97, 22.06], [3.87, 0.06, 20.36], [1.27, 0.06, 20.36], [5.17, 3.97, 31.55], [5.17, 1.36, 31.06], [5.17, 3.97, 28.99], [5.17, 1.36, 28.51], [1.27, 2.67, 26.8], [3.87, 2.67, 26.8], [5.17, 3.97, 25.1], [5.17, 1.36, 24.61], [5.17, 3.97, 22.55], [5.17, 1.36, 22.06], [1.27, 2.67, 20.36], [3.87, 2.67, 20.36]], "relaxed_positions_A": [[5.19, 2.58, 6.85], [2.6, 1.33, 8.07], [2.61, 3.86, 8.07], [0.01, 5.18, 7.89], [0.0, 2.59, 9.27], [1.3, 5.2, 10.56], [3.9, 5.2, 10.55], [2.6, 2.59, 10.62], [0.0, 2.6, 11.89], [2.6, 1.3, 13.19], [2.6, 3.9, 13.19], [0.0, 0.0, 13.19], [5.19, 2.6, 14.52], [1.3, 5.21, 15.77], [3.88, 5.21, 15.76], [2.59, 2.61, 15.75], [5.18, 2.55, 17.31], [2.58, 1.32, 18.22], [2.58, 3.91, 18.24], [5.17, 5.13, 18.33], [2.57, 1.37, 31.53], [2.57, 3.98, 31.04], [2.57, 1.37, 28.97], [2.57, 3.98, 28.49], [3.87, 0.07, 26.78], [1.27, 0.07, 26.78], [2.57, 1.37, 25.06], [2.57, 3.98, 24.59], [2.57, 1.35, 22.53], [2.57, 3.91, 22.1], [3.81, 0.05, 20.46], [1.34, 0.05, 20.46], [5.17, 3.98, 31.53], [5.17, 1.37, 31.04], [5.17, 3.98, 28.97], [5.17, 1.37, 28.49], [1.27, 2.67, 26.78], [3.87, 2.67, 26.78], [5.17, 3.97, 25.05], [5.17, 1.37, 24.56], [5.17, 3.96, 22.54], [5.17, 1.39, 22.06], [1.24, 2.64, 20.22], [3.91, 2.64, 20.22]], "largest_force_eV_per_A": 0.055}, "run_times": ["structure search with the learned potential PET-MAD and D3 (44 atoms): 94 s on 16 vCPUs (Intel Xeon).", "r²SCAN+rVV10 relaxation of a slab in our DFT code, 7 runs (20 to 44 atoms): 70 to 1,000 s each on 16 vCPUs (AMD EPYC, Intel Xeon).", "r²SCAN+rVV10 single point of a slab in our DFT code, 7 runs (20 to 44 atoms): 28 to 1,017 s each on 16 vCPUs (AMD EPYC, Intel Xeon)."]}